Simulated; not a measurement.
{"formula": "NaBH4", "space_group": "Pnma", "property": "relaxed structure and formation energy", "method": {"name": "r²SCAN", "program": "dft", "known_error": "On compounds other than oxides and halides in our tests, it missed measured formation enthalpies by 0.06 eV per atom and volumes by 1.6% on average. Its competing phases and elements may have used any of our builds. Put on one zero, their energies agreed within 0.13 meV per atom in nine of ten, but about one magnetic run in fifty ended in another state."}, "notes": ["A learned potential took the relaxation's first steps, and DFT finished it. No distortion of lower symmetry was looked for, except any that an order of spins or orbitals brings, so the crystal may be unstable against one.", "The hull is built from a list of measured and predicted phases of these elements, in the same method. Most of those were relaxed by a learned potential and then loosely by DFT, which in a few left the potential's cell as it was.", "The formation energy leaves out zero-point energy, which matters with so much hydrogen.", "A label such as H1 counts that element's sites, in the structure's order.", "The formation energy is relative to bcc Na, α-rhombohedral B and H₂ molecules.", "The gap in r²SCAN is typically 20 to 30% too narrow, by our tests."], "values": {"formation_energy_eV_per_atom": -0.382, "energy_above_hull_meV_per_atom": 0, "cohesive_energy_eV_per_atom": 3.15, "band_gap_eV": 7.06, "gap_is_direct": true, "least_direct_gap_eV": 7.06, "density_g_per_cm3": 1.18, "volume_Å3_per_atom": 8.9, "magnetic_order": "none", "dimensions_of_bonding": 3, "is_polar": false, "nearest_neighbours_Å": {"B–H": 1.22, "Na–H": 2.36}, "neighbours": {"Na": "12 H at 2.36 to 2.66 Å", "B": "4 H at 1.22 Å", "H1": "1 B at 1.22 Å and 3 Na (1 at 2.36 and 2 at 2.58 Å)", "H2": "1 B at 1.22 Å and 3 Na (2 at 2.49 and 1 at 2.66 Å)", "H3": "1 B at 1.22 Å and 3 Na (1 at 2.41, 1 at 2.48 and 1 at 2.52 Å)"}, "shortest_distances_of_other_pairs_Å": {"Na–B": 2.94}, "lowest_mixture_of_other_formulas": [{"formula": "NaBH3", "space_group": "P-1", "share_of_atoms": 0.833, "formation_energy_eV_per_atom": -0.36, "structure_is_from": "Alexandria"}, {"formula": "H2", "share_of_atoms": 0.167}], "energy_above_that_mixture_meV_per_atom": -82}, "measured": ["Measured on NaBH4 (phase not stated): density 1.07 g/cm³ (298 K, cubic crystals).", "Measured on NaBH4 (face-centred cubic, Fm-3m): density 1.074 g/cm³.", "Measured on NaBH4 (Fm-3m): density 1.07 g/cm³.", "Measured on NaBH4 (Fm-3m): formation enthalpy -188.6 kJ/mol, or -0.3258 eV/atom (298 K).", "Measured on NaBH4 (Fm-3m): formation enthalpy -0.326 eV/atom (298.15 K, quoted from the HSC 5.1 thermochemical database).", "Measured on NaBH4 (Fm-3m): formation enthalpy -183 kJ/mol (298 K)."], "structure": {"cell": {"a": 8.22, "b": 4.326, "c": 6.006}, "sites": [["Na", "4c", 0.1329, 0.25, 0.237], ["B", "4c", 0.1082, 0.25, 0.735], ["H", "4c", 0.2244, 0.25, 0.6093], ["H", "4c", 0.4818, 0.25, 0.8713], ["H", "8d", 0.1148, 0.021, 0.8528]], "relaxed_in": "r²SCAN", "before_relaxation": {"source": "a calculated one from the Materials Project", "space_group": "Pnma", "cell": {"a": 8.15, "b": 4.401, "c": 6.036}, "sites": [["Na", "4c", 0.1402, 0.25, 0.2318], ["B", "4c", 0.1058, 0.25, 0.7301], ["H", "4c", 0.2268, 0.25, 0.6098], ["H", "4c", 0.4804, 0.25, 0.8813], ["H", "8d", 0.1099, 0.0237, 0.849]]}}, "notes_on_the_results": {"notes": ["Through its 12 H, Na shares edges with 12 Na and 6 B. Through its 4 H, B shares edges with 6 Na.", "Another structure of this formula, one from the Materials Project in space group P4_2/nmc, lies 2 meV per atom below the crystal, which counts as a tie, and has nearly the same volume.", "The relaxed crystal is itself among the listed phases, one from the Materials Project, and the Materials Project or the COD lists a sample in its space group.", "No moments survive from a start with parallel spins.", "The band gap is direct, at Γ."]}, "run_times": {"relaxation_and_ground_state": ["r²SCAN single point (24 atoms, 54 k-points, spin-polarised): 12 s on 4 vCPUs (AMD EPYC).", "r²SCAN relaxation, 2 runs (24 atoms): 7 s (54 k-points, 7 steps) and 7 s (200 k-points, 2 steps) on 16 vCPUs (AMD EPYC).", "r²SCAN single point with band energies (24 atoms, 54 k-points, bands at 80 k-points): 6 s on 16 vCPUs (AMD EPYC).", "r²SCAN single point with band energies, 2 runs (24 atoms, 54 k-points): 8 s (bands at 22 k-points) and 9 s (bands at 14 k-points) on 4 vCPUs (AMD EPYC).", "Together these used 7.3 vCPU-minutes."]}}